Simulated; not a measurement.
{"formula": "Tb2MgGe2", "space_group": "P4/mbm", "property": "surface energy and work function", "of": {"face": "(1 0 0)", "termination": "half a plane of Mg, with Ge at 0.89 Å beneath it as cut"}, "method": {"name": "r²SCAN on a slab", "program": "our DFT code", "known_error": "In our r²SCAN tests, work functions were 0.2 eV too low on average and up to 0.7 (37 faces of 16 crystals), and five elements' mean surface energies within 21% of measurement; compounds' are untested."}, "notes": ["The surface stress is rough: in our test on one face of a metal, it went from 0.8 to 1.9 N/m with the mesh and the thickness.", "The cut leaves half of one plane on each side, and a face that ends in a whole plane can have very different values.", "The slab is bare and stoichiometric. A learned potential (PET-OMat) chose its cut and starting positions, from which r²SCAN relaxed it. A reconstruction may have been missed, and no other thickness was tried.", "The remaining notes are on the crystal's structure and ground state.", "Tb is calculated as trivalent, with its 4f electrons held in the core, so their moment and levels are left out. Its PAW file is pslibrary's, regenerated with an added f projector that was set by agreement with VASP."], "structure": {"cell": {"a": 7.272, "c": 4.245}, "sites": [["Tb", "4g", 0.178, 0.678, 0], ["Mg", "2b", 0, 0, 0.5], ["Ge", "4h", 0.3778, 0.8778, 0.5]], "relaxed_in": "r²SCAN", "starting_structure": "a calculated one from the Materials Project", "slab": {"atoms": 40, "thickness_A": 14.5, "surface_cell": {"a": 4.25, "b": 14.54, "gamma": 90.0}}}, "values": {"surface_energy_J_per_m2": 1.29, "work_function_eV": 3.86, "tensile_surface_stress_averaged_over_directions_N_per_m": 0.7, "outer_atoms_move_out_from_slab_middle_A": {"Mg": -0.1}}, "ground_state": {"method": "r²SCAN", "program": "our DFT code", "energy_above_hull_meV_per_atom": 0, "magnetic_order_without_4f_moments": "none"}, "notes_on_the_results": {"notes": ["The cut breaks 13.0 Tb–Ge (3.07 Å), 13.0 Tb–Mg (3.42 Å), 6.5 Mg–Ge (2.89 Å), 3.2 Ge–Ge (2.51 Å) and 3.2 Tb–Tb (3.66 Å) bonds per nm², for the two new faces together.", "Another cut of this face gives 1.28 J/m², as the mean of its two sides."]}, "run_times": {"this_property": ["The learned potential PET-OMat, first guess at the structure, which DFT may not use (10 atoms): 10 s on 4 vCPUs (AMD EPYC).", "The learned potential PET-OMat, screening and relaxations of candidate slabs, 4 runs (at most 112 atoms): from 32 s (1 face) to 2.0 min (12 faces) on 16 vCPUs (AMD EPYC), summing to 3.9 min.", "Our DFT code, r²SCAN relaxation in a fixed cell, 2 runs (cell with vacuum): 2.5 min (20 atoms, 45 k-points, 5 steps) and 3.6 min (30 atoms, 36 k-points, 4 steps) on 4 vCPUs (Intel Xeon 6975P-C).", "Our DFT code, r²SCAN relaxation in a fixed cell (40 atoms, 27 k-points, cell with vacuum, 5 steps): 5 s on one H100 GPU.", "Our DFT code, r²SCAN single point, 3 runs: from 9 s (10 atoms, 936 k-points) to 1.7 min (30 atoms, 78 k-points, cell with vacuum) on 16 vCPUs (AMD EPYC), summing to 2.6 min.", "Our DFT code, r²SCAN single point (40 atoms, 52 k-points, cell with vacuum): 5 s on one H100 GPU.", "Our DFT code, r²SCAN single point, 2 runs: 47 s (10 atoms, 1,014 k-points) and 2.1 min (20 atoms, 468 k-points) on 4 vCPUs.", "Our DFT code, r²SCAN relaxation in a fixed cell, 2 runs (30 atoms, cell with vacuum): 34 s (25 k-points, 6 steps) and 61 s (36 k-points, 5 steps) on 16 vCPUs (AMD EPYC).", "Our DFT code, r²SCAN single point, 3 runs: from 13 s (10 atoms, 1,024 k-points) to 45 s (30 atoms, 64 k-points, cell with vacuum) on 16 vCPUs (AMD EPYC), summing to 1.7 min.", "Together these used 3.2 vCPU-hours and 9 s of an H100.", "These runs were for 5 cuts of its faces together."]}}